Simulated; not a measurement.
{"formula": "PbU2Se5", "space_group": "P2_1/c", "property": "electric field gradients and quadrupole couplings", "method": {"name": "r²SCAN+rVV10", "program": "dft", "known_error": "In our tests on 74 crystals, none a known magnet or with a U, 83 quadrupole couplings lay typically 10% from the measured ones, but small ones can be far off, and in four salts with nearly degenerate d orbitals Fe's Mössbauer splittings were mostly 1.6 to 3 times too large."}, "notes": ["The gradients are for atoms at rest. Vzz is the tensor's principal value of largest size. A site's number counts its element's sites in the structure's order.", "Spin–orbit coupling is left out, which can move the gradients at and beside Pb and U. In our tests it moved some heavy elements' by next to nothing, and Bi's in Bi₂Se₃ by over half.", "We haven't compared a gradient at Pb with measurement, so the known error doesn't cover it.", "The gradients are those of the magnetic state, whose order, uneven filling of the orbitals or slight distortion can give a site a gradient or an asymmetry that the structure's symmetry forbids. Where it makes a site's atoms differ, the largest is given.", "The remaining notes are on the crystal's structure and ground state.", "A partly filled 5f shell has several states in r²SCAN, and a calculation can end in one that is up to 0.1 eV per atom above the lowest, with another gap and another ranking of the magnetic orders.", "The ground state's moments on uranium are the spins alone, without the orbital moments that spin–orbit coupling brings. The real moments on uranium, and their order, may be quite different, or they may vanish.", "r²SCAN puts the filled 5f levels of uranium too high and the empty ones too low, so the real gap may be much wider than r²SCAN's.", "r²SCAN+rVV10 can choose the wrong magnetic order, or give one to a crystal that really has none."], "caution": "Some of these results are doubtful; see the notes after them.", "structure": {"cell": {"a": 8.637, "b": 7.873, "c": 12.205, "beta": 90.48}, "sites": [["Pb", "4e", 0.0231, -0.0016, 0.316], ["U", "4e", 0.2552, 0.0832, 0.0088], ["U", "4e", 0.4991, 0.0181, 0.3204], ["Se", "4e", 0.0399, 0.6589, 0.4123], ["Se", "4e", 0.2697, 0.1987, 0.7799], ["Se", "4e", 0.2751, 0.6637, 0.6837], ["Se", "4e", 0.2809, 0.0392, 0.5002], ["Se", "4e", 0.4503, 0.6617, 0.402]], "relaxed_in": "r²SCAN+rVV10", "starting_structure": "a measured one from the Crystallography Open Database"}, "values": {"sites": {"Pb": {"Vzz_1e21_V_per_m2": -18.6, "asymmetry": 0.43, "Vzz_axis": "at 13° to its shortest bond (to Se)"}, "U1": {"Vzz_1e21_V_per_m2": null}, "U2": {"Vzz_1e21_V_per_m2": null}, "Se1": {"Vzz_1e21_V_per_m2": -8.68, "asymmetry": 0.26}, "Se2": {"Vzz_1e21_V_per_m2": 4.81, "asymmetry": 0.52}, "Se3": {"Vzz_1e21_V_per_m2": 9.35, "asymmetry": 0.32}, "Se4": {"Vzz_1e21_V_per_m2": -4.31, "asymmetry": 0.85}, "Se5": {"Vzz_1e21_V_per_m2": -3.58, "asymmetry": 0.39}}}, "ground_state": {"method": "r²SCAN+rVV10", "program": "dft", "energy_above_hull_meV_per_atom": 0, "magnetic_order": "antiferromagnetic"}, "notes_on_the_results": {"notes": ["In 10²¹ V/m², Vzz comes out as +11.0 (asymmetry 0.57) at U1 and −15.9 (asymmetry 0.74) at U2. That isn't given as a value, since the f shell may be partly filled, and this calculation can't be relied on for which of its orbitals are filled.", "By Löwdin's projections, Pb's p orbital along the axis of Vzz holds 0.56 electrons, and the two across it 0.48 each on average. These counts move charge from anions to cations, so they compare only between sites with like neighbours, and to about 0.03 electron. In our tests an imbalance of under 0.2 electron followed the gradient poorly.", "Where the asymmetry is near 1, Vzz's sign and axis say little.", "The remaining notes are on the crystal's structure and ground state.", "Against the structure on which the magnetic orders were first compared, the lowest one's relaxation shifts atoms by up to 0.08 Å.", "The ground state's band edges weren't searched for again with spin–orbit coupling, so its gap with that may be too wide."]}, "run_times": {"this_property": ["r²SCAN+rVV10 single point with electric field gradients, with its SCF unconverged (64 atoms, 24 k-points, spin-polarised): 26 min on 16 vCPUs (Intel Xeon).", "r²SCAN+rVV10 single point with electric field gradients (64 atoms, 24 k-points, spin-polarised): 28 min on 32 vCPUs (AMD EPYC).", "r²SCAN+rVV10 single point, with its SCF unconverged (64 atoms, 24 k-points, spin-polarised): 13 min on 16 vCPUs (AMD EPYC).", "r²SCAN+rVV10 single point (64 atoms, 24 k-points, spin-polarised): 55 min on 32 vCPUs (Intel Xeon).", "Together these used 55 vCPU-hours."]}}